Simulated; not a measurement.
{"formula": "Ca2Hf3O8", "space_group": "C2/m", "property": "Seebeck coefficient against doping and temperature", "of": {"carriers": "holes"}, "method": {"name": "Boltzmann equation at a constant relaxation time, on HSE06's bands with spin–orbit coupling, as our own script fitted them to its levels and r²SCAN's", "program": "The DFT code and BoltzTraP2 26.3.1"}, "notes": ["BoltzTraP2 interpolated the bands from 354 k-points that symmetry leaves distinct, and misses further points near the edges by about 1 meV.", "Each mass is that of one parabolic band with as many holes and the same conductivity or Seebeck coefficient.", "The values without an axis are for grains of all orientations side by side. In so low a symmetry the axes are the conductivity's principal ones, which are found anew at each doping and temperature.", "While one sign of carrier conducts, the coefficient depends on how the relaxation time changes with energy, and not on its length. The second set of values has scattering in proportion to the density of states, which in doped crystals missed measurements by more, nearly always falling short, and sometimes had the wrong sign.", "Doping only moves the Fermi level in the static crystal's bands, which is crude at 10²¹ per cm³. Phonon drag and polarons are left out, and whether the crystal can be so doped or so heated isn't calculated.", "The remaining notes are on the crystal's structure and ground state.", "The gap in r²SCAN is typically 20 to 30% too narrow, by our tests."], "caution": "Some of these results are doubtful; see the notes after them.", "values": {"net_doping_per_cm3": [1e+18, 1e+19, 1e+20, 1e+21], "seebeck_coefficient_microvolt_per_K": {"300 K": [740, 542, 345, 158], "600 K": [800, 601, 403, 204], "900 K": [832, 634, 435, 237]}, "seebeck_coefficient_with_scattering_by_density_of_states_microvolt_per_K": {"300 K": [656, 458, 268, 119], "600 K": [761, 563, 366, 176], "900 K": [802, 604, 406, 209]}, "seebeck_coefficient_by_axis_microvolt_per_K": {"best conducting": {"300 K": [744, 546, 350, 162], "600 K": [800, 602, 403, 204], "900 K": [827, 629, 430, 231]}, "second": {"300 K": [739, 541, 343, 150], "600 K": [792, 593, 395, 196], "900 K": [825, 627, 429, 230]}, "third": {"300 K": [727, 529, 334, 161], "600 K": [811, 613, 415, 220], "900 K": [856, 658, 459, 263]}}, "conductivity_over_relaxation_time_1e18_per_ohm_m_s": {"300 K": [0.011, 0.11, 1.0, 9.6], "600 K": [0.0079, 0.079, 0.78, 7.3], "900 K": [0.006, 0.06, 0.6, 5.6]}, "conductivity_over_relaxation_time_by_axis_1e18_per_ohm_m_s": {"best conducting": {"300 K": [0.016, 0.16, 1.6, 15], "600 K": [0.013, 0.13, 1.3, 12], "900 K": [0.0095, 0.095, 0.95, 8.9]}, "second": {"300 K": [0.0099, 0.099, 0.98, 9.0], "600 K": [0.0071, 0.071, 0.7, 6.5], "900 K": [0.0052, 0.052, 0.52, 4.8]}, "third": {"300 K": [0.0053, 0.053, 0.52, 4.5], "600 K": [0.004, 0.04, 0.39, 3.7], "900 K": [0.0033, 0.033, 0.33, 3.1]}}, "fermi_level_below_the_valence_band_top_eV": {"300 K": [-0.15, -0.09, -0.03, 0.04], "600 K": [-0.37, -0.25, -0.13, 0.0], "900 K": [-0.61, -0.43, -0.25, -0.06]}, "conductivity_mass_in_electron_masses": {"300 K": [2.7, 2.7, 2.7, 2.9], "600 K": [3.6, 3.6, 3.6, 3.8], "900 K": [4.7, 4.7, 4.7, 5.0]}, "seebeck_mass_in_electron_masses": {"300 K": [6.7, 6.7, 6.8, 6.6], "600 K": [5.3, 5.3, 5.3, 5.0], "900 K": [4.6, 4.6, 4.6, 4.4]}, "highest_power_factor_over_relaxation_time_1e10_W_per_m_K2_s": {"300 K": 24, "600 K": 31, "900 K": 32}, "doping_at_that_power_factor_per_cm3": {"300 K": 9e+20, "600 K": 1e+21, "900 K": 1e+21}, "seebeck_coefficient_at_that_power_factor_microvolt_per_K": {"300 K": 170, "600 K": 204, "900 K": 237}, "gap_of_these_bands_eV": 5.82}, "structure": {"cell": {"a": 11.298, "b": 6.449, "c": 5.379, "beta": 110.98}, "sites": [["Ca", "4i", 0.2796, 0, 0.8479], ["Hf", "2a", 0, 0, 0], ["Hf", "4h", 0, 0.2639, 0.5], ["O", "4i", 0.1012, 0, 0.4127], ["O", "4i", 0.396, 0, 0.5654], ["O", "8j", 0.1099, 0.2192, 0.8969]], "relaxed_in": "r²SCAN", "starting_structure": "a calculated one, made by putting other elements into a structure from the Materials Project or the Crystallography Open Database and relaxing it with the learned potential PET-OMat"}, "ground_state": {"method": "r²SCAN", "program": "dft", "energy_above_hull_meV_per_atom": 62, "magnetic_order": "none"}, "notes_on_the_results": {"notes": ["The bands are r²SCAN's, corrected by a fit to HSE06's own levels at 39 k-points. Near the edges the fit misses a point that is left out of it by about 3 meV, on average.", "The bands have a gap of 5.82 eV, against a gap of 4.73 eV in r²SCAN with spin–orbit coupling.", "Within 0.3 eV of their top, the valence bands have maxima at a point near k = (0, 0.56, 0) (2 valleys), at a point near k = (0.08, 0.47, −0.4) (2 valleys, 0.02 eV lower), at a point near k = (0.31, 0, −0.37) (2 valleys, 0.05 eV lower), at the zone-boundary point k = (1, 0, 0) (one valley, 0.19 eV lower) and further off at other points. Here k is in the reciprocal axes of the conventional cell. Valleys with a barrier of under 15 meV between them count as one.", "The highest power factor is sought among the dopings of 10¹⁷ to 10²¹ per cm³ that give the coefficient the carriers' own sign, and leave the Fermi level within 0.5 eV of the gap. At 600 and 900 K it is still rising at one of those limits.", "The remaining notes are on the crystal's structure and ground state.", "Learned potentials relaxed some other structures of this formula and put them higher, and DFT didn't calculate them, so one may still be lower."], "on_the_method": {"known_error": "In our only tests with gaps over 1 eV in r²SCAN, on three oxides and TiCoSb, whose gaps reach 2.2 eV, it fell short of all 14 measured coefficients, typically by a third."}}, "run_times": {"this_property": ["r²SCAN+SOC single point with band energies, 7 runs (13 atoms, 60 k-points): from 13 s (bands at 9 k-points) to 40 s (bands at 100 k-points) on 16 vCPUs (AMD EPYC), summing to 3.1 min.", "Gaussian-process model of a hybrid's correction to the bands, 3 runs: 2 to 4 s each on 4 vCPUs (AMD EPYC), summing to 9 s.", "HSE06+SOC single point with band energies, 2 runs (13 atoms, 24 k-points, light settings): 2.7 min (bands at 12 k-points) and 2.7 min (bands at 18 k-points) on 16 vCPUs (AMD EPYC).", "BoltzTraP2, band interpolation and Boltzmann transport (13 atoms, 13 bands, 354 irreducible k-points): 9 s on 4 vCPUs (AMD EPYC).", "BoltzTraP2, band interpolation and search for valleys (13 atoms, 13 bands, 354 irreducible k-points): 4 s on 4 vCPUs (AMD EPYC).", "Together these used 2.3 vCPU-hours."]}}